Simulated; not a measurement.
{"formula": "Zn2SnGeN4", "space_group": "I-4", "property": "phonon spectrum", "method": {"name": "harmonic phonons by finite displacements in r²SCAN", "program": "The DFT code for the forces and phonopy 4.13 for the interpolation, with our own scripts for the force constants and sums", "known_error": "In our tests of r²SCAN on insulators without moments, the highest optical frequency at Γ, without any longitudinal shift, was typically 1.3% from the measured one (91 crystals) and the entropy at 298 K 1.2% (62), with nine in ten within about 6 and 4%, but one soft polar mode was 30% too low."}, "notes": ["The force constants are from frozen waves at 4 distinct wavevectors, on a superlattice that is at least 9 Å across.", "The LO–TO splitting is from Born charges and ε∞ found by perturbation theory with r²SCAN.", "The optical frequencies at Γ are without the shift of the longitudinal modes.", "On a superlattice under 10 Å across the displacements may be off by 5% or more, since it has few of the long waves on which they rest.", "The sums over the modes are given whether or not the crystal survives to each temperature, and leave out anharmonicity and thermal expansion.", "An instability between the calculated wavevectors could be missed, as could a weak one to a uniform strain.", "The Debye temperature is that of a Debye spectrum with the same mean frequency, and can lie far from the usual one, which rests on the sound waves.", "The dispersion's lines are in the reciprocal axes of the conventional cell, and run from Γ up to the wave that doubles the primitive cell. A point with * is interpolated, which is least sure for the lowest branches, and can make a real mode imaginary. At ζ = 0 the longitudinal modes have their shift for that direction. On a superlattice under 10 Å across, a low mode with * can be off by half or more, as one was in our test of HfVGe.", "Wavevectors q are in the reciprocal axes of the conventional cell.", "The values leave out spin–orbit coupling.", "The remaining notes are on the crystal's structure and ground state.", "The gap in r²SCAN is typically 20 to 30% too narrow, by our tests."], "values": {"has_imaginary_modes": false, "highest_frequency_cm-1": 756, "optical_frequencies_at_gamma_cm-1": [155, 155, 161, 172, 199, 199, 259, 259, 313, 458, 458, 463, 538, 549, 549, 587, 630, 676, 676, 686, 720], "highest_longitudinal_frequency_at_gamma_cm-1": 756, "frequencies_at_zone_boundary_cm-1": {"q = (1/2, 1/2, 0)": [101, 108, 109, 126, 132, 134, 171, 180, 231, 253, 295, 298, 452, 463, 468, 499, 550, 580, 596, 626, 678, 685, 704, 728], "q = (1/2, 0, 1/2)": [104, 125, 132, 141, 152, 162, 189, 193, 210, 237, 256, 284, 434, 488, 498, 508, 565, 585, 610, 638, 673, 694, 716, 729], "q = (0, 0, 1)": [114, 114, 133, 133, 145, 158, 163, 163, 193, 239, 289, 289, 453, 453, 522, 531, 564, 564, 608, 629, 670, 670, 735, 743]}, "dispersion_cm-1": {"(ζ, 0, 0)": {"ζ = 0": [0, 0, 0, 155, 156, 161, 172, 199, 199, 259, 266, 313, 458, 463, 482, 538, 549, 587, 621, 630, 676, 686, 720, 730], "ζ = 1/4*": [69, 76, 102, 145, 151, 164, 173, 191, 200, 256, 262, 303, 446, 479, 482, 529, 561, 578, 622, 635, 673, 692, 718, 727], "ζ = 1/2*": [114, 122, 124, 130, 166, 171, 179, 190, 196, 250, 255, 283, 434, 487, 496, 511, 564, 586, 610, 642, 670, 694, 716, 728], "ζ = 3/4*": [114, 121, 134, 144, 149, 162, 165, 167, 211, 250, 269, 281, 443, 468, 507, 522, 561, 581, 609, 634, 669, 681, 727, 737], "ζ = 1": [114, 114, 133, 133, 145, 158, 163, 163, 193, 239, 289, 289, 453, 453, 522, 531, 564, 564, 608, 629, 670, 670, 735, 743]}, "(ζ, ζ, 0)": {"ζ = 0": [0, 0, 0, 155, 156, 161, 172, 199, 199, 259, 266, 313, 458, 463, 482, 538, 549, 587, 621, 630, 676, 686, 720, 730], "ζ = 1/8*": [39, 57, 81, 149, 158, 159, 170, 190, 204, 257, 265, 308, 456, 462, 488, 533, 554, 581, 624, 629, 679, 685, 719, 730], "ζ = 1/4*": [71, 106, 133, 142, 149, 154, 168, 175, 204, 249, 277, 300, 451, 461, 495, 518, 562, 567, 619, 630, 681, 685, 715, 729], "ζ = 3/8*": [93, 115, 126, 131, 141, 145, 154, 190, 213, 252, 290, 298, 450, 461, 485, 504, 554, 572, 606, 627, 678, 686, 708, 728], "ζ = 1/2": [101, 108, 109, 126, 132, 134, 171, 180, 231, 253, 295, 298, 452, 463, 468, 499, 550, 580, 596, 626, 678, 685, 704, 728]}, "(0, 0, ζ)": {"ζ = 0": [0, 0, 0, 155, 155, 161, 173, 199, 199, 259, 259, 315, 458, 458, 538, 549, 549, 551, 587, 631, 676, 676, 720, 756], "ζ = 1/4*": [37, 37, 57, 154, 154, 159, 172, 192, 192, 265, 265, 308, 457, 457, 537, 546, 551, 551, 592, 631, 675, 675, 721, 754], "ζ = 1/2*": [72, 72, 110, 149, 149, 153, 171, 180, 180, 276, 276, 288, 456, 456, 531, 538, 556, 556, 600, 630, 673, 673, 726, 751], "ζ = 3/4*": [100, 100, 140, 140, 147, 150, 168, 168, 175, 260, 286, 286, 454, 454, 525, 533, 561, 561, 606, 629, 671, 671, 731, 746], "ζ = 1": [114, 114, 133, 133, 145, 158, 163, 163, 193, 239, 289, 289, 453, 453, 522, 531, 564, 564, 608, 629, 670, 670, 735, 743]}}, "density_of_states": {"bin_width_cm-1": 40, "percent_of_modes": [0, 1, 7, 16, 11, 3, 8, 4, 0, 0, 1, 7, 7, 3, 7, 8, 5, 7, 5]}, "mean_frequency_cm-1": 386, "mean_frequency_by_element_cm-1": {"Zn": 182, "Sn": 193, "Ge": 274, "N": 564}, "debye_temperature_of_the_mean_frequency_K": 740, "widest_gap_cm-1": 118, "branch_groups": [{"branches": 12, "range_cm-1": [0, 315], "kinetic_energy_percent": {"Zn": 48, "Sn": 23, "Ge": 22}}, {"branches": 8, "range_cm-1": [433, 642], "kinetic_energy_percent": {"N": 93}}, {"branches": 2, "range_cm-1": [669, 695], "kinetic_energy_percent": {"N": 93}}, {"branches": 2, "range_cm-1": [704, 756], "kinetic_energy_percent": {"N": 95}}], "zero_point_energy_meV_per_atom": 71.7, "vibrational_free_energy_meV_per_atom": {"50 K": 72, "100 K": 70, "200 K": 61, "298 K": 46, "600 K": -37, "1000 K": -202}, "vibrational_entropy_J_per_K_mol_atoms": {"50 K": 1.0, "100 K": 4.6, "200 K": 12.1, "298 K": 18.6, "600 K": 33.2, "1000 K": 45.3}, "isochoric_heat_capacity_J_per_K_mol_atoms": {"50 K": 2.8, "100 K": 7.8, "200 K": 14.2, "298 K": 18.3, "600 K": 22.8, "1000 K": 24.1}, "isochoric_specific_heat_at_298_K_J_per_g_K": 0.386, "mean_on_site_force_constant_N_per_m": {"Zn": 153, "Sn": 377, "Ge": 421, "N": 279}, "rms_displacement_along_one_axis_at_298_K_Å": {"Zn": 0.073, "Sn": 0.06, "Ge": 0.057, "N": 0.067}, "rms_displacement_along_one_axis_at_0_K_Å": {"Zn": 0.04, "Sn": 0.031, "Ge": 0.033, "N": 0.05}, "rms_displacement_by_axis_at_298_K_Å": {"Zn": {"c": 0.075, "perpendicular to c": 0.072}, "Sn": {"c": 0.059, "perpendicular to c": 0.061}, "Ge": {"c": 0.056, "perpendicular to c": 0.058}, "N": {"c": 0.067, "perpendicular to c": 0.067}}}, "structure": {"cell": {"a": 4.647, "c": 9.166}, "sites": [["Zn", "2a", 0, 0, 0], ["Zn", "2c", 0, 0.5, 0.25], ["Sn", "2b", 0, 0, 0.5], ["Ge", "2d", 0, 0.5, 0.75], ["N", "8g", 0.2306, 0.2647, 0.8673]], "relaxed_in": "r²SCAN", "starting_structure": "a calculated one from the Open Quantum Materials Database"}, "ground_state": {"method": "r²SCAN", "program": "dft", "energy_above_hull_meV_per_atom": 15, "magnetic_order": "none"}, "notes_on_the_results": {"notes": ["The zone's boundary is listed only where a wave doubles the cell. The softest mode there has 61% of its kinetic energy on Sn and 26% on Zn. Sn moves furthest."]}, "run_times": {"this_property": ["r²SCAN single point, 15 runs (8 atoms, 256 k-points): 12 to 26 s each on 4 vCPUs (AMD EPYC), summing to 5.7 min.", "r²SCAN single point, 44 runs (16 atoms, 128 k-points): 10 to 27 s each on 16 vCPUs, summing to 10 min.", "r²SCAN DFPT permittivity and Born charges with their ground state (8 atoms, 245 k-points, further k-points of its own for the field's response): 26 s on 16 vCPUs (AMD EPYC).", "phonopy, phonon spectrum and thermal properties from given force constants (8 atoms): 4 s on 4 vCPUs (Intel Xeon).", "phonopy, phonon density of states from given force constants (8 atoms): 2 s on 4 vCPUs (Intel Xeon).", "phonopy, phonon dispersion from given force constants (8 atoms): 2 s on 4 vCPUs (Intel Xeon).", "Together these used 3.2 vCPU-hours."]}}